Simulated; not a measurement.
{"formula": "Mo2Cr3B4", "space_group": "P2_1/c", "property": "orbital make-up of the electronic states", "method": {"name": "r²SCAN, with Löwdin's projections of the states", "program": "our DFT code", "known_error": "In our tests on 61 crystals, our DFT code and VASP agreed within 0.05 eV on a centre and 1 point on a share nine times in ten, but another choice of orbitals often changes a share by 10 to 60% of itself, and typically moves a centre by 0.1 eV, or by 0.3 for an early metal's d and 0.7 for a metal's p."}, "notes": ["Our DFT code projects the states on free atoms' orbitals, made orthogonal by Löwdin's method, and our own script averages over energy, so counts and shares are approximate.", "A shell's centre is the mean energy of the middle 80% of its filled states, over all its element's atoms, and its marks are the means around their 10% and 90% points. Its count includes its share of the bonds, so a formally empty shell has one too.", "Energies are from the Fermi level, and states are counted down to −17 eV. A shell may have gaps between its marks, so its centre is a mean and needn't be a level. Weight in a distant band can pull a mark far out, and the centre too.", "Densities of states are of both spins, and are converged to about 5%, except beside narrow peaks and in dips. Those at the Fermi level are averaged over about 0.1 eV, so beside a steep edge they take in its tail.", "The rest of the states lies in shells that aren't named, such as most elements' outer s, or in no orbital, as between the atoms. Most metals' empty p shells aren't projected on, so their neighbours' counts and shares take in part of that weight.", "The remaining notes are on the crystal's structure and ground state.", "r²SCAN puts the magnetic metals Cr, Fe and Co too low in energy beside many of their compounds, so one that has been made can seem unstable, most of all where that element is among its competing phases."], "caution": "The crystal's structure or ground state is in some doubt; see the notes after the results.", "structure": {"cell": {"a": 5.646, "b": 5.679, "c": 5.584, "beta": 106.9}, "sites": [["Mo", "4e", 0.3036, 0.1715, 0.4148], ["Cr", "2a", 0, 0, 0], ["Cr", "4e", 0.2522, 0.6793, 0.2487], ["B", "4e", 0.0023, 0.1151, 0.616], ["B", "4e", 0.4244, 0.5342, 0.6184]], "relaxed_in": "r²SCAN", "starting_structure": "a guess, made by putting other elements into another crystal's structure, and relaxing or resizing it with learned potentials"}, "values": {"filled_shells": {"Mo 4d": {"electrons_per_atom": 5.1, "centre_eV": -3.78, "lower_mark_eV": -7.5, "upper_mark_eV": -1.0}, "Cr 3d": {"electrons_per_atom": 5.1, "centre_eV": -2.87, "lower_mark_eV": -6.3, "upper_mark_eV": -0.5}, "B 2p": {"electrons_per_atom": 2.5, "centre_eV": -4.71, "lower_mark_eV": -8.2, "upper_mark_eV": -2.5}}, "states_at_the_fermi_level_per_eV_per_atom": 0.58, "mean_states_per_eV_per_atom_in_ranges_from_the_fermi_level": {"−1.5 to 0 eV": 0.39, "−0.3 to 0 eV": 0.62, "0 to 0.3 eV": 0.59, "0 to 1.5 eV": 0.83}, "shares_at_the_fermi_level_percent": {"Cr 3d": 65, "Mo 4d": 27, "B 2p": 5, "the rest": 2}, "states_at_the_fermi_level_per_eV_per_atom_of_its_element": {"Mo 4d": 0.71, "Cr 3d": 1.13, "B 2p": 0.071}}, "ground_state": {"method": "r²SCAN", "program": "our DFT code", "energy_above_hull_meV_per_atom": 11, "magnetic_order": "antiferromagnetic", "kind_of_order_is_decided_in_this_method": false}, "notes_on_the_results": {"notes": ["Within 1.5 eV of the Fermi level the density of states, per eV and atom and averaged over about 0.1 eV, is highest (0.99) at +0.85 eV. Within 1.5 eV of the Fermi level it is lowest (0.24) at −1.15 eV.", "The remaining notes are on the crystal's structure and ground state.", "The magnetic order is undecided, since the lowest states are too close to rank with confidence. DFT often gives a metal weak moments that the real one lacks, so this one's may not be real."]}, "run_times": {"this_property": ["Our DFT code, r²SCAN single point with density of states, 2 runs (36 atoms, 168 k-points, 864-point k-mesh for the density of states, spin-polarised): 6.7 to 9.1 min each on 16 vCPUs (AMD EPYC)."]}}